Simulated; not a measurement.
{"material": "amorphous SiO₂/largely crystalline HfO₂ with an oxide layer of 50% Ga and 50% V", "family": "dipole layers between amorphous silica and largely crystalline hafnia", "design": {"dopant": "V", "codopant": "Ga", "share": 50}, "added_cations_1e14_per_cm2": {"Ga": 3.63, "V": 3.63}, "method": "Learned potentials made this structure. NEP89 quenched the two films, and PET-MAD relaxed them, and then, with every mass set to 25 u, melted the middle of the stack at 5000 K, held it at 3200 K for 4.5 ps, cooled it to 1400 K in 9 ps and then to 100 K, and relaxed it. r²SCAN at 500 eV (PAW, Γ point, dipole correction) then relaxed it for up to 12 steps, towards 0.12 eV/Å. Atoms tagged 0 stayed where the potentials put them, and those tagged 2 moved as one body. The undoped stacks' and crystalline oxides' values were calculated beforehand in the DFT code, with the same PAW files. A threshold shift is the vacuum step of a blank, which is the same stack with a layer of HfO₂, less this stack's.", "check_against_measurements": "This method missed its check: for six elements, differences between mean shifts were 0.32 V off, where 0.25 was allowed and predicting no change gives 0.44. That supports a large change's direction, and not its size. The other quantities are unchecked. No measured shift was compared for Ga. No measured shift was compared for V.", "limits": "There is no silicon channel, gate metal or fixed charge, and the layer was put at the interface by hand. The potentials have no explicit long-range electrostatics. PET-MAD's energies favour large dipoles more than r²SCAN's do, so it probably exaggerates differences between layers. The slab's free faces can set its gap. The melt's height is fixed by an assumed volume for each oxide, which the added thickness mostly repeats.", "note": "This is one small glass. Its step scatters from glass to glass by 0.6 to 1.2 V, depending on the layer, so only the mean of many is a prediction. A state's shares are as the DFT code divides it among the atoms, and another division would give other shares.", "zero_of_the_shifts": "The blank only adds HfO₂ to HfO₂, which should shift nothing, yet its vacuum step lies 0.26 ± 0.05 V from that of the stack with no layer, for an unknown cause. So the zero of these shifts is unsure by about that much, and those from the blank were mostly more negative than the measured ones. This layer's mean shift is negative from the blank and positive from the stack with no layer, so the calculation doesn't show which way it moves a threshold.", "threshold_shift_of_all_cells_V": {"mean": -0.063, "standard_error": 0.073, "cells": 124, "mean_from_the_stack_with_no_layer": 0.216}, "r2SCAN": {"vacuum_step_hafnia_less_silica_eV": -1.497, "slab_gap_eV": 1.949, "highest_filled_state_shares": {"O": 0.91, "Si": 0.0, "Hf": 0.06, "V": 0.02, "Ga": 0.0}, "lowest_empty_state_shares": {"O": 0.24, "Si": 0.0, "Hf": 0.01, "V": 0.72, "Ga": 0.02}, "threshold_shift_V": 0.471, "largest_force_left_eV_per_angstrom": 0.342, "dopants": {"Ga": {"effective_coordination_number": 4.11, "oxygen_bond_angstrom": 1.863, "share_of_its_oxygens_on_Si": 0.36, "share_of_its_oxygens_on_Hf": 0.36}, "V": {"effective_coordination_number": 3.52, "oxygen_bond_angstrom": 1.699, "share_of_its_oxygens_on_Si": 0.31, "share_of_its_oxygens_on_Hf": 0.19}}, "Si_O_Si_bridges": 43, "oxygens_on_one_Si": 10, "O_O_bonds": 0}, "structure_from_the_learned_potentials": {"cell_angstrom": [10.5, 10.5, 29.0], "elements": "O Si O Si O O O O O O Si O Si O O O O Si O Si O O O Si O O Si O O O O Si Si Si O O Si O Si O O O O O O O Si Si Si O Si O Si Si O Si O O O O Si O Si Si O O O O O O Si O O Hf O O O O O O O Hf O O Hf O O Hf Hf Hf Hf O O O O O Hf O O O O O Hf O Hf Hf Hf O Hf O Hf Hf O O O Hf O Hf Hf O O O O Hf O O O O O O Hf O O Hf O O Hf O O Hf Hf O O O V O O O O O O V Ga O Ga V O Ga O O O V Ga O O O O O", "tags": "100011000101101101011011100110011111000111001110001001111000010000000100112112122211122211122211212112212121122112112112212212222112221121122211111111111111111111111111", "positions_angstrom": [[2.905, 2.104, 11.512], [8.499, 0.38, 6.334], [6.005, 5.307, 7.926], [9.253, 5.872, 6.869], [5.27, 1.61, 11.517], [7.063, 3.837, 9.822], [2.183, 1.842, 8.115], [8.112, 10.235, 7.777], [0.698, 2.908, 6.195], [6.311, 9.015, 9.329], [9.8, 2.844, 7.042], [10.425, 5.98, 10.181], [0.991, 2.002, 9.202], [5.594, 0.103, 7.308], [5.481, 7.406, 16.622], [8.243, 8.17, 16.866], [1.512, 9.627, 7.784], [6.818, 8.426, 10.786], [10.091, 1.973, 8.378], [9.591, 7.299, 9.681], [4.475, 3.636, 9.794], [7.318, 10.379, 5.322], [6.827, 1.074, 9.56], [4.319, 2.936, 11.3], [6.089, 6.056, 14.209], [7.854, 5.862, 6.037], [1.434, 7.113, 6.02], [1.066, 1.569, 13.21], [2.615, 8.705, 9.745], [1.994, 0.681, 5.754], [9.397, 4.352, 7.408], [1.324, 9.565, 10.364], [0.389, 1.333, 14.658], [2.33, 0.88, 12.44], [1.307, 4.888, 12.173], [5.846, 7.387, 11.505], [5.011, 2.874, 6.119], [5.503, 6.865, 5.819], [4.252, 7.87, 5.827], [8.255, 7.67, 10.53], [1.86, 9.92, 11.858], [0.941, 0.622, 10.017], [9.069, 6.907, 8.133], [4.816, 9.271, 5.111], [0.058, 8.598, 9.992], [4.726, 4.112, 12.297], [7.863, 3.787, 11.228], [2.5, 8.381, 8.175], [2.096, 2.129, 6.51], [8.59, 2.023, 6.312], [2.055, 5.89, 13.26], [5.71, 4.23, 5.538], [5.738, 3.947, 8.803], [0.37, 4.575, 10.882], [9.461, 3.832, 11.226], [6.663, 0.943, 11.158], [1.104, 3.461, 9.936], [1.685, 7.072, 7.639], [0.053, 6.23, 5.901], [9.991, 10.393, 6.028], [1.025, 9.971, 6.253], [7.346, 4.946, 12.227], [6.66, 10.376, 8.49], [6.28, 5.552, 6.325], [3.852, 8.416, 7.294], [5.303, 1.534, 5.237], [3.381, 3.003, 6.085], [5.571, 2.79, 7.664], [1.128, 8.597, 5.425], [9.31, 0.959, 14.449], [5.718, 0.02, 5.685], [2.946, 6.941, 5.334], [1.188, 2.491, 19.644], [8.296, 9.274, 18.499], [6.306, 9.177, 22.069], [4.829, 7.864, 19.427], [9.638, 2.846, 18.158], [6.303, 3.93, 22.07], [3.805, 9.593, 16.175], [8.056, 3.604, 23.881], [8.056, 8.855, 23.882], [4.554, 5.044, 22.364], [2.924, 6.299, 17.801], [1.005, 0.036, 20.275], [9.798, 1.377, 19.782], [9.804, 9.178, 22.066], [1.062, 1.162, 23.829], [8.054, 10.293, 22.356], [4.572, 3.998, 18.509], [7.957, 3.899, 18.561], [4.556, 9.466, 18.058], [9.808, 1.203, 21.875], [4.556, 1.162, 23.828], [2.802, 3.931, 22.071], [6.249, 5.33, 18.304], [0.562, 8.103, 16.069], [4.556, 10.292, 22.357], [9.421, 5.543, 17.983], [1.053, 3.602, 23.889], [9.762, 0.123, 18.058], [4.404, 5.374, 20.118], [6.305, 6.454, 21.879], [2.804, 7.708, 23.461], [7.923, 2.435, 19.934], [2.804, 2.455, 23.456], [2.885, 6.908, 19.619], [9.805, 2.457, 23.457], [10.322, 8.207, 18.824], [0.925, 9.429, 17.622], [1.05, 8.855, 23.883], [1.055, 5.042, 22.363], [9.775, 6.536, 19.731], [8.218, 10.466, 20.241], [2.807, 1.208, 21.869], [7.924, 7.702, 19.728], [2.758, 1.1, 19.735], [4.551, 3.602, 23.885], [6.272, 6.602, 19.835], [1.06, 2.634, 17.539], [9.808, 3.927, 22.07], [8.048, 1.165, 23.826], [1.772, 0.804, 17.8], [1.061, 6.414, 23.833], [1.054, 10.294, 22.356], [8.092, 5.172, 20.211], [2.809, 6.458, 21.876], [2.803, 9.182, 22.074], [9.804, 6.454, 21.879], [8.057, 6.414, 23.834], [6.482, 10.154, 18.291], [6.044, 1.301, 19.622], [6.303, 1.204, 21.87], [4.556, 8.852, 23.882], [6.306, 7.706, 23.461], [6.218, 2.834, 18.138], [4.248, 0.893, 18.225], [9.805, 7.71, 23.458], [4.627, 4.781, 16.274], [4.547, 10.417, 20.318], [6.303, 2.457, 23.454], [8.057, 5.044, 22.361], [4.555, 6.411, 23.838], [4.358, 2.638, 19.955], [1.132, 5.876, 20.1], [8.023, 1.966, 13.822], [7.516, 5.251, 16.135], [6.98, 9.917, 11.62], [9.238, 6.382, 14.669], [8.454, 3.541, 14.216], [1.076, 7.228, 13.264], [1.955, 5.277, 14.782], [3.075, 0.354, 15.244], [5.18, 5.934, 12.454], [9.688, 8.991, 13.786], [8.857, 6.537, 16.553], [10.434, 7.776, 14.446], [2.58, 8.831, 18.695], [7.831, 5.274, 14.018], [0.484, 2.584, 15.643], [1.244, 0.081, 15.349], [2.684, 3.785, 17.58], [5.867, 5.953, 16.014], [2.788, 5.227, 16.339], [3.488, 6.436, 12.88], [7.71, 2.122, 11.864], [3.442, 0.366, 13.531], [3.401, 1.823, 15.743], [6.641, 1.57, 14.464]]}, "structure_after_r2SCAN": {"cell_angstrom": [10.5, 10.5, 29.0], "elements": "O Si O Si O O O O O O Si O Si O O O O Si O Si O O O Si O O Si O O O O Si Si Si O O Si O Si O O O O O O O Si Si Si O Si O Si Si O Si O O O O Si O Si Si O O O O O O Si O O Hf O O O O O O O Hf O O Hf O O Hf Hf Hf Hf O O O O O Hf O O O O O Hf O Hf Hf Hf O Hf O Hf Hf O O O Hf O Hf Hf O O O O Hf O O O O O O Hf O O Hf O O Hf O O Hf Hf O O O V O O O O O O V Ga O Ga V O Ga O O O V Ga O O O O O", "tags": "100011000101101101011011100110011111000111001110001001111000010000000100112112122211122211122211212112212121122112112112212212222112221121122211111111111111111111111111", "positions_angstrom": [[2.859, 2.071, 11.226], [8.499, 0.38, 6.334], [6.005, 5.307, 7.926], [9.253, 5.872, 6.869], [5.253, 1.806, 11.519], [7.044, 3.77, 9.816], [2.183, 1.842, 8.115], [8.112, 10.235, 7.777], [0.698, 2.908, 6.195], [6.267, 8.998, 9.29], [9.8, 2.844, 7.042], [10.267, 5.949, 10.194], [0.988, 2.0, 9.2], [5.594, 0.103, 7.308], [4.772, 7.15, 16.528], [7.517, 7.839, 16.82], [1.512, 9.627, 7.784], [6.675, 8.394, 10.773], [10.091, 1.973, 8.378], [9.488, 7.291, 9.7], [4.438, 3.739, 9.745], [7.318, 10.379, 5.322], [6.733, 1.062, 9.562], [4.203, 3.033, 11.22], [5.756, 5.903, 14.221], [7.854, 5.862, 6.037], [1.434, 7.113, 6.02], [1.039, 1.708, 12.945], [2.56, 8.68, 9.752], [1.994, 0.681, 5.754], [9.397, 4.352, 7.408], [1.253, 9.535, 10.348], [0.346, 1.291, 14.342], [2.294, 0.92, 12.254], [1.188, 4.9, 12.121], [5.683, 7.343, 11.478], [5.011, 2.874, 6.119], [5.503, 6.865, 5.819], [4.252, 7.87, 5.827], [8.135, 7.666, 10.528], [1.786, 9.908, 11.838], [0.901, 0.597, 9.982], [9.069, 6.907, 8.133], [4.816, 9.271, 5.111], [-0.02, 8.572, 10.004], [4.366, 4.241, 12.253], [7.805, 3.665, 11.241], [2.5, 8.381, 8.175], [2.096, 2.129, 6.51], [8.59, 2.023, 6.312], [1.699, 5.999, 13.225], [5.71, 4.23, 5.538], [5.738, 3.947, 8.803], [0.255, 4.547, 10.849], [9.398, 3.742, 11.228], [6.523, 0.927, 11.147], [1.04, 3.485, 9.893], [1.685, 7.072, 7.639], [0.053, 6.23, 5.901], [9.991, 10.393, 6.028], [1.025, 9.971, 6.253], [7.209, 4.722, 12.278], [6.66, 10.376, 8.49], [6.28, 5.552, 6.325], [3.852, 8.416, 7.294], [5.303, 1.534, 5.237], [3.381, 3.003, 6.085], [5.571, 2.79, 7.664], [1.128, 8.597, 5.425], [9.341, 0.716, 14.071], [5.718, 0.02, 5.685], [2.946, 6.941, 5.334], [0.483, 2.306, 19.475], [7.627, 9.068, 18.37], [5.667, 8.971, 21.913], [4.238, 7.685, 19.33], [8.936, 2.613, 17.887], [5.664, 3.724, 21.914], [3.688, 9.489, 15.931], [7.417, 3.398, 23.725], [7.417, 8.65, 23.726], [3.915, 4.839, 22.208], [2.555, 5.881, 17.808], [0.388, -0.204, 20.056], [9.107, 1.187, 19.611], [9.166, 8.972, 21.909], [0.423, 0.956, 23.672], [7.415, 10.087, 22.199], [3.883, 3.872, 18.355], [7.311, 3.717, 18.328], [3.957, 9.262, 17.915], [9.169, 0.998, 21.718], [3.917, 0.956, 23.672], [2.163, 3.726, 21.915], [5.593, 5.218, 18.056], [-0.066, 8.198, 15.941], [3.917, 10.086, 22.2], [8.903, 5.31, 17.894], [0.414, 3.396, 23.732], [9.06, -0.069, 17.913], [3.84, 5.176, 20.022], [5.666, 6.249, 21.723], [2.165, 7.502, 23.304], [7.274, 2.236, 19.722], [2.165, 2.249, 23.3], [2.31, 6.708, 19.53], [9.166, 2.252, 23.3], [9.649, 8.019, 18.718], [0.278, 9.277, 17.633], [0.411, 8.649, 23.726], [0.416, 4.837, 22.207], [9.139, 6.344, 19.611], [7.615, 10.25, 20.11], [2.168, 1.002, 21.712], [7.297, 7.519, 19.651], [2.107, 0.965, 19.576], [3.912, 3.396, 23.728], [5.665, 6.407, 19.689], [0.373, 2.462, 17.361], [9.169, 3.721, 21.913], [7.409, 0.959, 23.67], [1.092, 0.644, 17.604], [0.422, 6.209, 23.676], [0.415, 10.088, 22.199], [7.425, 4.961, 20.024], [2.17, 6.252, 21.72], [2.164, 8.977, 21.918], [9.165, 6.248, 21.722], [7.418, 6.208, 23.678], [5.844, 10.004, 18.193], [5.358, 1.15, 19.462], [5.664, 0.999, 21.714], [3.917, 8.646, 23.726], [5.667, 7.5, 23.304], [5.523, 2.7, 18.01], [3.544, 0.67, 18.09], [9.166, 7.504, 23.302], [4.076, 4.55, 16.037], [3.891, 10.255, 20.174], [5.664, 2.251, 23.298], [7.418, 4.838, 22.205], [3.916, 6.206, 23.682], [3.66, 2.481, 19.782], [0.519, 5.725, 19.948], [7.888, 1.62, 13.726], [7.033, 4.905, 16.105], [6.749, 9.888, 11.606], [8.862, 6.104, 14.685], [7.992, 3.18, 14.331], [0.595, 7.239, 13.139], [1.428, 5.411, 14.732], [3.045, 0.311, 15.021], [4.822, 6.039, 12.507], [8.912, 8.634, 13.672], [8.298, 6.287, 16.473], [9.886, 7.616, 14.351], [1.988, 8.525, 18.458], [7.42, 4.946, 14.094], [0.212, 2.49, 15.391], [1.258, 0.066, 14.935], [2.056, 3.528, 17.382], [5.33, 5.728, 16.018], [2.26, 5.005, 16.213], [3.156, 6.593, 12.996], [7.685, 1.988, 11.823], [3.471, 0.544, 13.317], [3.305, 1.729, 15.68], [6.596, 0.862, 14.245]]}, "run_times": ["melt and quench of 2 cells with the learned potential PET-MAD, 64 runs (168 atoms): 2,579 to 6,578 s each on 4 vCPUs (AMD EPYC, Intel Xeon).", "r²SCAN relaxation, 128 runs (168 atoms): 126 to 1,663 s each on 16 vCPUs (AMD EPYC, Intel Xeon).", "HSE06 single point, 4 runs (168 atoms): 616 to 1,709 s each on 16 vCPUs (AMD EPYC, Intel Xeon)."]}